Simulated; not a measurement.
{"formula": "CoNi2B", "space_group": "Cmcm", "property": "magnetic moments under pressure", "method": {"name": "r²SCAN, from cells of slightly less and more volume with the shape and atoms relaxed, at 0 K", "program": "dft", "known_error": "In our tests of r²SCAN on three strongly magnetic metals, the net moment's fall with pressure was within 12% of the measured one in two of them, but three times too small in YFe₂, and in 29 crystals whose d ln m/d ln V was 1 or more, another meta-GGA found no magnetic order in half, and typically differed by a factor of two in the rest."}, "notes": ["The remaining notes are on the crystal's structure and ground state.", "r²SCAN puts the magnetic metals Cr, Fe and Co too low in energy beside many of their compounds, so one that has been made can seem unstable, most of all where that element is among its competing phases.", "r²SCAN can give a metal moments that are too large, or that the real one lacks, and can choose the wrong order."], "values": {"log_moment_slope_with_log_volume": 1.01, "hydrostatic_bulk_modulus_GPa": 232}, "structure": {"cell": {"a": 2.788, "b": 8.111, "c": 6.545}, "sites": [["Co", "4c", 0, 0.0726, 0.25], ["Ni", "8f", 0, 0.3608, 0.0638], ["B", "4c", 0, 0.7616, 0.25]], "relaxed_in": "r²SCAN", "starting_structure": "a calculated one from the Alexandria database"}, "ground_state": {"method": "r²SCAN", "program": "dft", "energy_above_hull_meV_per_atom": 71, "magnetic_order": "ferromagnetic"}, "notes_on_the_results": {"notes": ["With 2% less and more volume (steps of 0.02 in ln V), and the shape and atoms relaxed, in the same magnetic order, the pressure changes by +4.88 and −4.40 GPa, which is a bulk modulus of 232 GPa. Each 1% of volume changes a by 0.42%, b by 0.27% and c by 0.31%.", "The integral of the spin density's size, which is 0.61 μB per atom, changes by −1.99% when squeezed and by +2.06% when stretched, so d ln m/d ln V is 1.01. The net moment changes by −0.038 and +0.041 μB per formula unit."]}, "run_times": {"this_property": ["r²SCAN relaxation in a fixed cell, 6 runs (8 atoms, 1,176 k-points, spin-polarised): from 20 s (3 steps) to 44 s (4 steps) on 16 vCPUs (Intel Xeon), summing to 3.0 min."]}}